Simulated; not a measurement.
{"formula": "C7H13NO2S2", "space_group": "P2_1", "property": "refractive index and optical absorption", "method": {"name": "r²SCAN+rVV10 by independent particles, moved to HSE06's gap, without excitons, local fields, phonons or spin–orbit coupling", "program": "dft", "known_error": "In our tests on three crystals of molecules or rare-gas atoms the refractive index was 6 to 9% too high, partly because their relaxed cells are denser than the measured ones."}, "notes": ["The onsets rest on HSE06's gap, which is too narrow in such crystals, and leave out excitons, which lower a real edge and so take back much of that error, or reverse it. In our two tests, that gap lay 0.3 and 0.4 eV above the measured edge of absorption.", "Coordinates of k are in the reciprocal axes of the conventional cell.", "The remaining notes are on the crystal's structure and ground state.", "In a crystal of molecules, the gap in r²SCAN+rVV10 was typically 35 to 45% narrower than by G₀W₀ in our tests."], "structure": {"cell": {"a": 6.39, "b": 8.511, "c": 8.345, "beta": 104.68}, "sites": [["C", "2a", 0.0216, 0, 0.368], ["C", "2a", 0.1975, 0.5863, 0.0781], ["C", "2a", 0.1827, 0.1074, 0.317], ["C", "2a", 0.2317, 0.958, 0.7036], ["C", "2a", 0.3927, 0.4832, 0.1562], ["C", "2a", 0.4319, 0.3834, 0.0146], ["C", "2a", 0.4396, 0.1783, 0.6329], ["H", "2a", 0.0633, 0.876, 0.3605], ["H", "2a", 0.0611, 0.5095, 0.0242], ["H", "2a", 0.1406, 0.518, 0.7133], ["H", "2a", 0.1493, 0.6618, 0.1677], ["H", "2a", 0.134, 0.2303, 0.3206], ["H", "2a", 0.1898, 0.9099, 0.8124], ["H", "2a", 0.1925, 0.0803, 0.1914], ["H", "2a", 0.2305, 0.6606, 0.9808], ["H", "2a", 0.2865, 0.8619, 0.6364], ["H", "2a", 0.3037, 0.2597, 0.6016], ["H", "2a", 0.3515, 0.4046, 0.2479], ["H", "2a", 0.3453, 0.1877, 0.8969], ["H", "2a", 0.4161, 0.7482, 0.3192], ["O", "2a", 0.3044, 0.2597, 0.9855], ["O", "2a", 0.4403, 0.9192, 0.0657], ["N", "2a", 0.4094, 0.0725, 0.7636], ["S", "2a", -0.0155, 0.0349, 0.5737], ["S", "2a", 0.4602, 0.0886, 0.4386]], "relaxed_in": "r²SCAN+rVV10", "starting_structure": "a measured one from the Crystallography Open Database"}, "values": {"refractive_index_at_long_wavelengths": 1.72, "electronic_permittivity": 2.97, "refractive_index_at_589_nm": 1.74, "refractive_index_at_589_nm_by_polarisation": {"along b": 1.69, "nearly perpendicular to the bc plane": 1.76, "at 4° from c": 1.78}, "birefringence_at_long_wavelengths": 0.079, "birefringence_at_589_nm": 0.083, "abbe_number": 50, "onset_of_direct_absorption_at_1_per_μm_eV": 5.66, "onset_above_band_gap_eV": 0.3, "onset_of_direct_absorption_at_10_per_μm_eV": 6.83, "direct_absorption_at_589_nm_per_μm": 0, "efficiency_of_an_ideal_solar_cell_0.5_μm_thick_by_direct_absorption_percent": 0.0}, "ground_state": {"method": "r²SCAN+rVV10", "program": "dft", "energy_above_hull_meV_per_atom": 150, "magnetic_order": "none"}, "notes_on_the_results": {"notes": ["Every transition is moved up by 1.05 eV, which makes the least direct gap 5.44 eV, as in HSE06. The band gap in HSE06 is 5.37 eV, and without phonons nothing is absorbed between the two.", "The transition across r²SCAN+rVV10's least direct gap, at a point near k = (0.14, 0, 0.16), is forbidden or nearly so: its Kane energy 2|p|²/m is under 0.01 eV. The first transition at that point whose mean Kane energy is 1 eV or more lies 2.15 eV higher.", "Some polarisation reaches 1 per μm at 5.60 eV, and at 5.97 eV all of them do, a spread of 0.38 eV. The first polarisation lies perpendicular to the ab plane and the last at 18° from a, 70° apart. In between, the strongest absorption falls back to 1.3 per μm, at 5.82 eV.", "Up to 12 eV, the mean ε₂, smoothed by 0.1 eV, has peaks of 4.3 at 8.3 eV and 3.1 at 8.9 eV.", "The remaining notes are on the crystal's structure and ground state.", "Its volume ends 5% smaller than in the measured structure from which it began. The calculation leaves out thermal and zero-point expansion."]}, "run_times": {"this_property": ["HSE06 single point with band energies (50 atoms, 12 k-points, bands at 9 k-points): 24 s on 16 vCPUs (AMD EPYC).", "r²SCAN+rVV10 single point with independent-particle optics (50 atoms, 40 k-points, 183 bands, k·p interpolation between the k-points): 40 s on 16 vCPUs (AMD EPYC).", "r²SCAN+rVV10 single point with independent-particle optics (50 atoms, 40 k-points, 1 k-point for the optics, 73 empty bands): 30 s on 16 vCPUs (AMD EPYC).", "Together these used 25 vCPU-minutes."]}}